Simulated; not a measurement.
{"formula": "NaCl3", "space_group": "Pnma", "property": "Seebeck coefficient against doping and temperature", "of": {"carriers": "electrons"}, "method": {"name": "Boltzmann equation at a constant relaxation time, on HSE06's bands with spin–orbit coupling", "program": "The DFT code and BoltzTraP2 26.3.1", "known_error": "In our only tests with gaps over 1 eV in r²SCAN, on three oxides and TiCoSb, whose gaps reach 2.2 eV, it fell short of all 14 measured coefficients, typically by a third. Our tests had bands that were fitted to HSE06's levels at fewer k-points. Our checks add no k-points between the lines that a note describes, so a value can occasionally be off by several times what they show, above all where many bands cross near an edge, as in a supercell."}, "notes": ["Each mass is that of one parabolic band with as many electrons and the same conductivity or Seebeck coefficient.", "The values without an axis are for grains of all orientations side by side.", "While one sign of carrier conducts, the coefficient depends on how the relaxation time changes with energy, and not on its length. The second set of values has scattering in proportion to the density of states, which in doped crystals missed measurements by more, nearly always falling short, and sometimes had the wrong sign.", "Doping only moves the Fermi level in the static crystal's bands, which is crude at 10²¹ per cm³. Phonon drag and polarons are left out, and whether the crystal can be so doped or so heated isn't calculated.", "The remaining notes are on the crystal's structure and ground state.", "DFT overbinds the Cl₃⁻ ion. In our test of the free ion, Cl⁻ and Cl₂ bind by 1.07 eV in CCSD(T), but by 1.50 in r²SCAN and 1.29 in HSE06. So a crystal that holds it can seem more stable than it is, by about that difference for each ion. In our tests on three salts of Br₃⁻ and I₃⁻, which are measured from the solid halogens, r²SCAN and HSE06 differed by under 0.1 eV, against 0.6 to 0.7 for those of F₃⁻.", "The gap of a halide in r²SCAN is typically 25 to 35% too narrow, by our tests."], "caution": "Some of these results are doubtful; see the notes after them.", "structure": {"cell": {"a": 8.424, "b": 5.596, "c": 8.096}, "sites": [["Na", "4c", 0.1832, 0.25, 0.0594], ["Cl", "4c", 0.1219, 0.25, 0.552], ["Cl", "4c", 0.3592, 0.25, 0.363], ["Cl", "4c", 0.417, 0.25, 0.7919]], "relaxed_in": "r²SCAN", "starting_structure": "a calculated one from the Open Quantum Materials Database"}, "values": {"net_doping_per_cm3": [1e+18, 1e+19, 1e+20, 1e+21], "seebeck_coefficient_microvolt_per_K": {"300 K": [-724, -526, -331, -149], "600 K": [-794, -596, -398, -201], "900 K": [-820, -622, -423, -224]}, "seebeck_coefficient_with_scattering_by_density_of_states_microvolt_per_K": {"300 K": [-640, -442, -248, -89], "600 K": [-744, -546, -349, -160], "900 K": [-790, -592, -393, -198]}, "seebeck_coefficient_by_axis_microvolt_per_K": {"a": {"300 K": [-732, -534, -338, -157], "600 K": [-802, -604, -405, -208], "900 K": [-826, -628, -429, -230]}, "b": {"300 K": [-719, -520, -324, -139], "600 K": [-779, -581, -382, -183], "900 K": [-804, -606, -407, -206]}, "c": {"300 K": [-716, -518, -323, -142], "600 K": [-788, -589, -391, -194], "900 K": [-816, -617, -419, -219]}}, "conductivity_over_relaxation_time_1e18_per_ohm_m_s": {"300 K": [0.0084, 0.084, 0.82, 7.1], "600 K": [0.0053, 0.053, 0.53, 4.8], "900 K": [0.0038, 0.038, 0.37, 3.5]}, "conductivity_over_relaxation_time_by_axis_1e18_per_ohm_m_s": {"a": {"300 K": [0.012, 0.12, 1.2, 11], "600 K": [0.0083, 0.083, 0.82, 7.6], "900 K": [0.0061, 0.061, 0.61, 5.7]}, "b": {"300 K": [0.003, 0.03, 0.29, 2.5], "600 K": [0.0017, 0.017, 0.17, 1.5], "900 K": [0.0011, 0.011, 0.11, 1.0]}, "c": {"300 K": [0.0099, 0.099, 0.96, 8.0], "600 K": [0.0059, 0.059, 0.58, 5.2], "900 K": [0.0041, 0.041, 0.4, 3.7]}}, "fermi_level_above_the_conduction_band_bottom_eV": {"300 K": [-0.15, -0.09, -0.03, 0.04], "600 K": [-0.37, -0.25, -0.13, -0.01], "900 K": [-0.61, -0.43, -0.25, -0.07]}, "conductivity_mass_in_electron_masses": {"300 K": [3.4, 3.4, 3.4, 4.0], "600 K": [5.3, 5.3, 5.4, 5.9], "900 K": [7.5, 7.5, 7.5, 8.1]}, "seebeck_mass_in_electron_masses": {"300 K": [6.0, 6.0, 6.0, 6.1], "600 K": [5.1, 5.1, 5.1, 4.8], "900 K": [4.2, 4.2, 4.2, 3.9]}, "highest_power_factor_over_relaxation_time_1e10_W_per_m_K2_s": {"300 K": 16, "600 K": 19, "900 K": 17}, "doping_at_that_power_factor_per_cm3": {"300 K": 8e+20, "600 K": 1e+21, "900 K": 1e+21}, "seebeck_coefficient_at_that_power_factor_microvolt_per_K": {"300 K": -169, "600 K": -201, "900 K": -224}, "gap_of_these_bands_eV": 3.95}, "ground_state": {"method": "r²SCAN", "program": "dft", "energy_above_hull_meV_per_atom": 72, "magnetic_order": "none"}, "notes_on_the_results": {"notes": ["HSE06's levels were calculated at every k-point. A rough fit to them, from r²SCAN's bands, served only to choose the first of those k-points.", "The bands have a gap of 3.95 eV, against a gap of 2.92 eV in r²SCAN with spin–orbit coupling.", "Within 0.3 eV of their bottom, the conduction bands have minima at the zone-boundary point k = (0, 0, 0.5) (one valley, shared by 2 bands), at the zone-boundary point k = (0.5, 0, 0) (one valley, 0.04 eV higher), at a point near k = (0.37, 0.01, 0.12) (2 valleys, 0.15 eV higher), at the zone-boundary point k = (0.5, 0, 0) (one valley, 0.16 eV higher) and further off at other points. Here k is in the reciprocal axes of the conventional cell. Valleys with a barrier of under 15 meV between them count as one. Where two bands cross, the interpolation can make the crossing look like a valley.", "The sums count the calculated bands' states within 1.2 eV of the band edges, with BoltzTraP2's limit on the Fermi function's argument (fd._FD_XMAX) set to 60. For the second set, our script finds the mean squared velocity at each energy in bins of 0.005 meV, on up to eight randomly shifted k-meshes.", "BoltzTraP2 interpolated the bands from 252 k-points that symmetry leaves distinct, and misses further points near the edges by about 1 meV. The crystal's lattice planes lie up to 8.4 Å apart, so each k-point near a band edge was put on a line of 12 across the zone, at right angles to those planes. As a check, the sums were repeated with lines of half as many, and with a Fourier series that is smoother from one line to the next, each time with other random shifts. That changes the given tables of Seebeck coefficients and conductivities by 4% or less, with a coefficient's size taken as at least 86 μV/K and at most 500.", "The highest power factor is sought among the dopings of 10¹⁷ to 10²¹ per cm³ that give the coefficient the carriers' own sign, and leave the Fermi level within 0.5 eV of the gap. At 600 and 900 K it is still rising at one of those limits.", "The remaining notes are on the crystal's structure and ground state.", "Another structure of this formula, one from OQMD in space group R-3m, lies 13 meV per atom below the crystal."]}, "run_times": {"this_property": ["r²SCAN+SOC single point with band energies, 4 runs (16 atoms, 24 k-points): from 15 s (bands at 5 k-points) to 63 s (bands at 75 k-points) on 16 vCPUs (Intel Xeon), summing to 2.3 min.", "Gaussian-process model of a hybrid's correction to the bands, 4 runs: 1 to 2 s each on 4 vCPUs (AMD EPYC), summing to 6 s.", "HSE06+SOC single point with band energies, 3 runs (16 atoms, 12 k-points, light settings): from 61 s (bands at 12 k-points) to 3.3 min (bands at 18 k-points) on 16 vCPUs, summing to 6.9 min.", "HSE06+SOC single point with band energies, 3 runs (16 atoms, 12 k-points, light settings): from 15 min to 19 min (both of those: bands at 87 k-points) on 16 vCPUs (Intel Xeon), summing to 51 min.", "BoltzTraP2, band interpolation and Boltzmann transport, 3 runs (16 atoms, 20 bands): from 21 s to 24 s (both of those: 252 irreducible k-points) on 4 vCPUs (AMD EPYC), summing to 69 s.", "BoltzTraP2, band interpolation and search for valleys (16 atoms, 20 bands, 78 irreducible k-points): 2 s on 4 vCPUs (AMD EPYC).", "Together these used 16 vCPU-hours."]}}